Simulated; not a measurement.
{"formula": "Sc2Cr4Ga3N3", "space_group": "C2/c", "property": "refractive index and optical absorption", "method": {"name": "r²SCAN by independent particles, moved to HSE06's gap, without excitons, local fields, phonons or spin–orbit coupling", "program": "dft", "known_error": "We have no test on magnets, and in our tests on 54 other crystals with direct gaps over 1.2 eV, it missed the refractive index measured below the gap by 3% on average."}, "notes": ["In a magnet one shift for all transitions is crude, and those within an ion's own shell, which colour many such crystals, are missing.", "HSE06 can open a false gap in a magnetic chalcogenide, pnictide or intermetallic compound of V, Cr, Fe, Co or Ni that is really a metal, or make a real gap far too wide: in one of our tests three times the measured one.", "The onsets share the error of HSE06's gap. In our tests on 44 magnetic insulators of 3d metals, HSE06 missed the measured gap, mostly an edge of absorption, by 0.7 eV on average, and was usually too wide.", "Coordinates of k are in the reciprocal axes of the conventional cell.", "The remaining notes are on the crystal's structure and ground state.", "r²SCAN can choose the wrong magnetic order, or give one to a crystal that really has none."], "caution": "The crystal's structure or ground state is in some doubt; see the notes after the results.", "values": {"refractive_index_at_long_wavelengths": 5.03, "electronic_permittivity": 25.3, "refractive_index_at_589_nm": 3.69, "refractive_index_at_589_nm_by_polarisation": {"perpendicular to the ab plane": 3.06, "along b": 3.85, "along a": 4.12}, "birefringence_at_long_wavelengths": 0.255, "birefringence_at_589_nm": 1.061, "abbe_number": null, "onset_of_direct_absorption_at_1_per_μm_eV": 1.09, "onset_above_band_gap_eV": 0.4, "onset_of_direct_absorption_at_10_per_μm_eV": 1.17, "direct_absorption_at_589_nm_per_μm": 62, "efficiency_of_an_ideal_solar_cell_0.5_μm_thick_by_direct_absorption_percent": 16.7}, "structure": {"cell": {"a": 9.055, "b": 5.181, "c": 13.433, "beta": 103.26}, "sites": [["Sc", "8f", 0.0494, 0.0835, 0.8994], ["Cr", "8f", 0.1122, 0.4155, 0.0865], ["Cr", "8f", 0.2218, 0.4155, 0.4135], ["Ga", "4e", 0, 0.4813, 0.25], ["Ga", "8f", 0.2165, 0.1308, 0.2501], ["N", "4c", 0.25, 0.25, 0], ["N", "8f", 0.0843, 0.2531, 0.4999]], "relaxed_in": "r²SCAN", "starting_structure": "a calculated one from the Open Quantum Materials Database"}, "ground_state": {"method": "r²SCAN", "program": "dft", "energy_above_hull_meV_per_atom": 99, "magnetic_order": "antiferromagnetic"}, "notes_on_the_results": {"notes": ["Every transition is moved up by 0.47 eV, which makes the least direct gap 1.04 eV, as in HSE06. The band gap in HSE06 is 0.69 eV, and without phonons nothing is absorbed between the two.", "The transition across r²SCAN's least direct gap, at a point near k = (0, 0.62, 0), is weak: its Kane energy 2|p|²/m is 0.15 eV, as a mean over polarisations. The first transition at that point whose mean Kane energy is 1 eV or more lies 0.90 eV higher.", "The polarisations' onsets lie close together: their spread, from where one reaches 1 per μm to where all do, is 0.04 eV.", "Up to 8 eV, the mean ε₂, smoothed by 0.1 eV, has a peak of 38 at 1.5 eV.", "Light of 589 nm lies above the direct gap, so the index there is the real part of a complex one, which we haven't tested and which can change fast with the wavelength. The mean index doesn't rise from 656 nm to 486, where it is 3.95 and 3.52, so it has no Abbe number.", "Sunlight (AM1.5G) offers 61.0 mA/cm² above the band gap of 0.69 eV, of which a film 500 nm thick on a mirror, with no reflection at its front, absorbs 44.9 by direct transitions. With only the radiative loss of a perfect absorber with that gap, a film's efficiency would be 16.7%. With so indirect a gap a real film also absorbs with a phonon's help, as silicon does, and could be far more efficient.", "The remaining notes are on the crystal's structure and ground state.", "Without a U, the gap in r²SCAN of a compound with moments on an open d shell can be several times too narrow."]}, "run_times": {"this_property": ["HSE06 single point with band energies (24 atoms, 30 k-points, bands at 12 k-points, spin-polarised): 91 s on 16 vCPUs (AMD EPYC).", "PBEsol+U single point, 6 runs (24 atoms, 9 k-points, spin-polarised): 19 to 26 s each on 4 vCPUs (Intel Xeon), summing to 2.3 min.", "PBEsol+U search for the lowest filling of the orbitals (24 atoms, 9 k-points, spin-polarised, light settings): 26 s on 4 vCPUs (Intel Xeon).", "HSE06 single point (24 atoms, 30 k-points, spin-polarised): 2.6 min on 16 vCPUs (Intel Xeon).", "r²SCAN single point with independent-particle optics (24 atoms, 147 k-points, 260 bands, k·p interpolation between the k-points, spin-polarised): 4.2 min on 16 vCPUs (Intel Xeon).", "r²SCAN single point with independent-particle optics (24 atoms, 147 k-points, 1 k-point for the optics, 91 empty bands, spin-polarised): 70 s on 16 vCPUs (AMD EPYC).", "Together these used 2.7 vCPU-hours."]}}